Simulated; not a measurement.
{"formula": "C24H30S2Se4", "space_group": "P-1", "property": "orbital make-up of the electronic states", "method": {"name": "r²SCAN+rVV10, with Löwdin's projections of the states", "program": "our DFT code", "known_error": "In our tests on 61 crystals, our DFT code and VASP agreed within 0.05 eV on a centre and 1 point on a share nine times in ten, but another choice of orbitals often changes a share by 10 to 60% of itself, and typically moves a centre by 0.1 eV, or by 0.3 for an early metal's d and 0.7 for a metal's p."}, "notes": ["Our DFT code projects the states on free atoms' orbitals, made orthogonal by Löwdin's method, and our own script averages over energy, so counts and shares are approximate.", "A shell's centre is the mean energy of the middle 80% of its filled states, over all its element's atoms, and its marks are the means around their 10% and 90% points. Its count includes its share of the bonds, so a formally empty shell has one too.", "Energies are from the valence-band top, and states are counted down to −12 eV, or −17 for C 2p, Se 4p and S 3p. A shell may have gaps between its marks, so its centre is a mean and needn't be a level. Weight in a distant band can pull a mark far out, and the centre too.", "The shares of the highest filled and the lowest empty state are means over any states that are degenerate with them. Those within 0.3 eV can differ, since a flatter band nearby can outweigh that state.", "The rest of the states lies in shells that aren't named, such as most elements' outer s, or in no orbital, as between the atoms.", "These states are calculated without spin–orbit coupling, which would split Se 4p."], "caution": "The crystal's structure or ground state is in some doubt; see the notes after the results.", "structure": {"cell": {"a": 8.002, "b": 8.756, "c": 9.428, "alpha": 71.18, "beta": 71.12, "gamma": 86.2}, "sites": [["C", "2i", 0.0073, 0.4082, 0.2062], ["C", "2i", 0.0543, 0.2901, 0.4706], ["C", "2i", 0.0509, 0.4991, 0.05], ["C", "2i", 0.0963, 0.3969, 0.3181], ["C", "2i", 0.138, 0.2054, 0.7238], ["C", "2i", 0.163, 0.3081, 0.5565], ["C", "2i", 0.2256, 0.1274, 0.9694], ["C", "2i", 0.2696, 0.2367, 0.7983], ["C", "2i", 0.2899, 0.4296, 0.4673], ["C", "2i", 0.2971, 0.0431, 0.226], ["C", "2i", 0.3479, 0.1533, 0.0548], ["C", "2i", 0.4156, 0.0714, 0.3138], ["H", "2i", 0.0037, 0.2206, 0.7967], ["H", "2i", 0.0525, 0.801, 0.4798], ["H", "2i", 0.0891, 0.1465, 0.0346], ["H", "2i", 0.1403, 0.078, 0.7293], ["H", "2i", 0.1595, 0.0632, 0.2869], ["H", "2i", 0.2272, 0.0006, 0.973], ["H", "2i", 0.2681, 0.3634, 0.7941], ["H", "2i", 0.3008, 0.9166, 0.2286], ["H", "2i", 0.3457, 0.2797, 0.0521], ["H", "2i", 0.3749, 0.9953, 0.4375], ["H", "2i", 0.3871, 0.4738, 0.5027], ["H", "2i", 0.4044, 0.2169, 0.73], ["H", "2i", 0.4115, 0.1968, 0.3129], ["H", "2i", 0.4849, 0.1336, -0.0084], ["H", "2i", 0.4474, 0.9547, 0.7411], ["Se", "2i", 0.2077, 0.7216, 0.7055], ["Se", "2i", 0.2599, 0.638, 0.9502], ["S", "2i", 0.2764, 0.5217, 0.2815]], "relaxed_in": "r²SCAN+rVV10", "starting_structure": "a measured one from the Crystallography Open Database"}, "values": {"filled_shells": {"C 2p": {"electrons_per_atom": 3.1, "centre_eV": -6.31, "lower_mark_eV": null, "upper_mark_eV": -2.9}, "H 1s": {"electrons_per_atom": 0.7, "centre_eV": -6.05, "lower_mark_eV": -10.6, "upper_mark_eV": -3.6}, "Se 4p": {"electrons_per_atom": 3.9, "centre_eV": -4.14, "lower_mark_eV": -8.1, "upper_mark_eV": -1.2}, "S 3p": {"electrons_per_atom": 3.9, "centre_eV": -4.98, "lower_mark_eV": -9.7, "upper_mark_eV": -2.1}}, "shares_within_0.3_eV_of_the_valence_band_top_percent": {"Se 4p": 49, "C 2p": 46, "S 3p": 2, "H 1s": 1, "the rest": 2}, "shares_within_0.3_eV_of_the_conduction_band_bottom_percent": {"Se 4p": 58, "C 2p": 25, "S 3p": 5, "the rest": 11}, "shares_of_the_highest_filled_state_percent": {"C 2p": 48, "Se 4p": 48, "S 3p": 1, "H 1s": 1, "the rest": 2}, "shares_of_the_lowest_empty_state_percent": {"Se 4p": 56, "C 2p": 29, "S 3p": 4, "the rest": 11}}, "ground_state": {"method": "r²SCAN+rVV10", "program": "our DFT code", "energy_above_hull_meV_per_atom": 127, "magnetic_order": "none"}, "notes_on_the_results": {"notes": ["Part of C 2p lies far down, among the s bands, which pull its lower mark down to −12.2 eV, so that isn't given as a value.", "The remaining notes are on the crystal's structure and ground state.", "In our tests on crystals of molecules, so narrow a gap in r²SCAN+rVV10 was typically 25 to 40% narrower than HSE06's, which may itself be too narrow."]}, "run_times": {"this_property": ["Our DFT code, r²SCAN+rVV10 single point with density of states (60 atoms, 36 k-points, 392-point k-mesh for the density of states): 2.4 min on 16 vCPUs (AMD EPYC)."]}}